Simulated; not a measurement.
{"formula": "Ir2FeAl", "space_group": "Fm-3m", "property": "Mössbauer parameters", "of": {"nucleus": "193Ir"}, "method": {"name": "r²SCAN", "program": "dft", "known_error": "In our tests its isomer shifts missed 7 measured ones by 0.12 mm/s on average, of a range of 2.5, but none was in an alloy."}, "notes": ["The parameters are for atoms at rest. They are calculated with harder PAW data than usual. Velocities are for the γ ray of 73 keV.", "The hyperfine field rests on the calculated magnetic order, leaves out its orbital and dipolar parts, which can be as large, and isn't given as a value. It has hardly been tested at this nucleus, and may be several times off.", "The isomer shift is against Ir metal, from the density at the nucleus by a straight line that is fitted to the measured shifts of 7 sites. So few sites make the known error itself unsure, and five of them are complex ions, which we calculated in salts of our own choice.", "The values leave out spin–orbit coupling.", "The remaining notes are on the crystal's structure and ground state.", "r²SCAN puts the magnetic metals Cr, Fe and Co too low in energy beside many of their compounds, so one that has been made can seem unstable, most of all where that element is among its competing phases.", "r²SCAN can give a metal moments that are too large, or that the real one lacks, and can choose the wrong order."], "values": {"sites": {"Ir": {"isomer_shift_mm_per_s": -0.38, "quadrupole_splitting_mm_per_s": 0, "contact_hyperfine_field_T": null}}}, "structure": {"cell": {"a": 6.004}, "sites": [["Ir", "8c", 0.25, 0.25, 0.25], ["Fe", "4a", 0, 0, 0], ["Al", "4b", 0.5, 0.5, 0.5]], "relaxed_in": "r²SCAN", "starting_structure": "a calculated one from the Materials Project"}, "ground_state": {"method": "r²SCAN", "program": "dft", "energy_above_hull_meV_per_atom": 20, "magnetic_order": "ferromagnetic"}, "notes_on_the_results": {"notes": ["At Ir the calculation gives a contact hyperfine field of −78.7 T, counted as positive along the crystal's net spin moment.", "By Löwdin's projections, Ir's d orbitals hold 8.17 electrons. These counts move charge from anions to cations, so they compare only between sites with like neighbours, and to about 0.03 electron.", "The remaining notes are on the crystal's structure and ground state.", "The crystal lies 20 meV per atom above another structure of this formula, one from our own calculations in space group P4/mmm."]}, "run_times": {"this_property": ["r²SCAN single point with electric field gradients (4 atoms, 26×26×26 k-mesh, spin-polarised, 800 eV cutoff): 88 s on 16 vCPUs (AMD EPYC).", "r²SCAN single point with electric field gradients (4 atoms, 19×19×19 k-mesh, spin-polarised, 800 eV cutoff): 2.1 min on 4 vCPUs (AMD EPYC).", "r²SCAN single point (4 atoms, 16×16×16 k-mesh, spin-polarised): 34 s on 4 vCPUs (AMD EPYC).", "Together these used 34 vCPU-minutes."]}}